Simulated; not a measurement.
{"formula": "RbLiMoO4", "space_group": "Cc", "property": "point defect", "of": {"defect": "interstitial O"}, "method": {"name": "r²SCAN supercell at one k-point, searched from several starting structures in PBEsol, relaxed in VASP, given its energies by single points in our DFT code, corrected for its size, and set against HSE06's band edges", "program": "VASP 6.6.1 for the supercells' structures, with our DFT code for their energies, our DFT code for the band edges and the permittivity, and pydefect 0.10.1 for the correction", "known_error": "This sort of defect wasn't checked systematically, but donors' levels deeper than 0.1 eV were 0.4 eV from measured ones on average, and anion vacancies' 0.6 eV; formation energies were 0.5 eV off for Schottky and Frenkel pairs, nearly all in halides, and a like calculation of neutral oxygen vacancies was 0.8 eV off. All those tests but the oxygen vacancies' had VASP's energies for the supercells, and not our DFT code's. The cells weren't relaxed again in our DFT code, which would usually change the energies only slightly. A capture's relaxation and emission peak are more sensitive to that."}, "notes": ["Charges from +2 to −2 were calculated, in a supercell of 56 atoms whose images lie 11.2 Å apart. There, at one mean-value k-point, away from Γ, VASP relaxed 16 defect structures with PBEsol, and then, with r²SCAN, the best at each charge that the defect held. A relaxation stops, often at its first step in the second functional, once it is predicted to gain under 4 meV more in the first or 8 meV in the second, and that gain is counted. One that runs out of steps may have up to 50 meV left. The size correction (after Kumagai and Oba) uses a static permittivity of 4.9 to 5.7 by axis.", "Each charge's spin was chosen at a k-point that splits degenerate levels, and in PBEsol unless another came close there, so a higher one may be the true one. Only its likeliest places were calculated, so a lower one may have been missed. Only the nearest neighbours are listed, so longer bonds may be left out. In such a compound of Mo, HSE06's gap may be too wide as well as too narrow, and the levels' depths err with it. The edges' error also passes into the formation energies of charged states, and of those with a shallow or localised carrier.", "The remaining notes are on the crystal's structure and ground state.", "In a wide-gap oxide of Ti, V, Nb, Ta, Mo or W, the gap in r²SCAN is typically 0 to 15% below the measured edge of absorption, by our tests."], "caution": "Some of these results are doubtful; see the notes after them.", "values": {"host_band_gap_eV": 6.14, "stable_charges": [1, 0, -1, -2], "transition_levels": [{"charges": "+1/0", "above_valence_band_eV": 1.18, "below_conduction_band_eV": 4.96}, {"charges": "0/-1", "above_valence_band_eV": 3.85, "below_conduction_band_eV": 2.28}, {"charges": "-1/-2", "above_valence_band_eV": 4.68, "below_conduction_band_eV": 1.46}], "formation_energy_with_fermi_level_at_valence_band_top_eV": {"+1": 0.92, "0": 2.1, "-1": 5.95, "-2": 10.63}, "formation_energy_with_fermi_level_in_mid_gap_eV": 2.1, "growth_for_these_energies": {"favours_the_defect": "most", "chemical_potentials_from_elements_at_0_K_eV": {"O": -1.1}, "in_equilibrium_with": ["O₂ gas at 1000 K and 1 bar"]}, "opposite_growth": {"chemical_potentials_from_elements_at_0_K_eV": {"O": -3.08}, "in_equilibrium_with": ["solid Rb₂MoO₄ from the Materials Project", "solid Li₄MoO₅", "solid Li₅Mo₃O₈ from our own calculations"], "adds_to_formation_energy_eV": 1.98}, "unpaired_electrons": {"+1": 1, "0": 0, "-1": 1, "-2": 0}, "capture_of_a_carrier": {"charge_before": -1, "captures": "hole", "zero_phonon_line_eV": 3.85, "relaxation_energy_eV": null, "mean_phonon_energy_meV": null, "huang_rhys_factor": null, "classical_barrier_to_nonradiative_capture_eV": null, "emission_peak_if_radiative_eV": null, "emission_width_at_300_K_eV": null}}, "structure": {"cell": {"a": 9.717, "b": 5.668, "c": 10.034, "beta": 111.07}, "sites": [["Rb", "4a", 0, 0.2187, 0], ["Li", "4a", 0.1194, 0.2407, 0.3708], ["Mo", "4a", 0.2444, 0.2499, 0.7468], ["O", "4a", 0.1152, 0.0594, 0.7783], ["O", "4a", 0.2022, 0.4546, 0.2739], ["O", "4a", 0.236, 0.2118, 0.5693], ["O", "4a", 0.4243, 0.1851, 0.8661]], "relaxed_in": "r²SCAN", "starting_structure": "a calculated one from the Materials Project"}, "ground_state": {"method": "r²SCAN", "program": "our DFT code", "energy_above_hull_meV_per_atom": 0, "magnetic_order": "none"}, "notes_on_the_results": {"notes": ["Aligned by the mean electrostatic potential, HSE06's valence-band top lies 0.71 eV below r²SCAN's, and its conduction-band bottom 0.38 eV above r²SCAN's, whose gap is 5.04 eV with the supercell's settings. Unless it is said below, a deep level stays put while those edges move, so its depth changes by that edge's shift.", "The formation energies and levels are from single points in our DFT code with r²SCAN, at the same k-point, on the structures that VASP relaxed: the perfect cell's and the defect's at charges of +2, +1, 0, −1 and −2. The elements' energies are our DFT code's too, as the chemical potentials are. The structures, the spins, the orbitals that decide which states count and the relaxation that follows a capture are VASP's. So are r²SCAN's own gap and band edges above, and the energy by which the perfect crystal traps a carrier, which therefore compares only roughly with the energies here.", "At a charge of −2, it has 1 Mo at 1.84 Å, and one O atom has moved 1.1 Å away from it. At a charge of −1, with one unpaired electron and 91% of the atoms' spin on two O, it has 1 Mo at 1.93 Å, 1 Li at 1.95 Å and 1 O at 2.10 Å, and one O atom has moved 0.8 Å away from it. At a charge of 0, it has 1 O at 1.51 Å. At a charge of +1, with one unpaired electron and 88% of the atoms' spin on two O, it has 1 O at 1.37 Å.", "From its element at 0 K, whatever else that would form, it costs 1.10 eV less.", "At a charge of −1 the defect can capture a hole from the valence-band top, which frees 3.85 eV. The energy that the atoms then give to phonons is uncertain, since before they move the captured carrier may lie partly in a band, so it isn't given, and nor is what follows from it. Any error in HSE06's gap passes into these energies. The hole is taken from its band's edge, though by this method it first traps itself in this crystal, by 0.73 eV, which would lower the zero-phonon line by as much.", "These numbers aren't settled, and are only for information. With the Fermi level at the valence-band top, the formation energy came out at 2.73 eV at a charge of +2.", "O₂ is taken as no richer than at 1000 K and 1 bar, and all else is at 0 K. With the Fermi level less than 0.82 eV below the conduction-band bottom its energy is below zero, so it would form until it had pushed the Fermi level back."]}, "run_times": {"this_property": ["Our DFT code, r²SCAN single point (14 atoms, 32 k-points): 12 s on 4 vCPUs (Intel Xeon).", "Our DFT code, HSE06 single point with band energies (14 atoms, 24 k-points, bands at 2 k-points): 59 s on 16 vCPUs (Intel Xeon).", "Our DFT code, r²SCAN single point with band energies (14 atoms, 75 k-points, bands at 4 k-points): 20 s on 4 vCPUs (Intel Xeon).", "Our DFT code, r²SCAN DFPT Γ-point phonons, permittivity and Born charges with their ground state (14 atoms, 32 k-points, further k-points of its own for the field's response): 32 s on 16 vCPUs (AMD EPYC).", "pydefect, finite-size charge corrections, 16 runs: 1 to 3 s each on 4 vCPUs (AMD EPYC), summing to 32 s.", "Our DFT code, r²SCAN single point, 6 runs (1 k-point): from 19 s (56 atoms) to 47 s (57 atoms, spin-polarised, charged cell) on 4 vCPUs (Intel Xeon), summing to 3.0 min.", "Its runs, timed or not, include those on the perfect crystal, and any on an element, but not those behind its hull of competing phases."]}}